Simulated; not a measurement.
{"formula": "SnSbBS4", "space_group": "P2_1", "property": "large polarons", "method": {"name": "r²SCAN+rVV10, by Fröhlich's model and Feynman's solution of it, from the band masses, the Born charges and the vibrations at Γ, with the response to a field in r²SCAN", "program": "dft", "known_error": "In our tests on six simple semiconductors and halides, the electrons' coupling lay within 20% of the value that follows from measurements in five (listed by Devreese, arXiv:cond-mat/0004497) and was half of it in CuCl (whose measured phonon we took from memory), and holes, edges of d or f bands and compounds of Pb, Bi or Po weren't tested."}, "notes": ["Spin–orbit coupling is left out. Where an edge is made of the levels of Sn or Sb, other than s levels, it can change that carrier's mass severalfold, and the other values change with the mass.", "Masses are in electron masses, at the polar phonons' energy from each band edge, and α is the Fröhlich coupling. The model leaves out short-range forces, which can trap a carrier whatever its α.", "Here k is in the reciprocal vectors of the cell that is given.", "The remaining notes are on the crystal's structure and ground state.", "The gap in r²SCAN+rVV10 is typically 20 to 30% too narrow, by our tests."], "values": {"electron_frohlich_coupling": 1.73, "electron_polaron_binding_meV": 36, "electron_polaron_mass_m_e": 0.74, "hole_frohlich_coupling": 2.88, "hole_polaron_binding_meV": 62, "hole_polaron_mass_m_e": 2.6, "mean_longitudinal_polar_phonon_meV": 20}, "structure": {"cell": {"a": 5.976, "b": 6.22, "c": 9.264, "beta": 108.03}, "sites": [["Sn", "2a", 0.2311, 0, 0.4376], ["Sb", "2a", 0.1975, 0.9277, 0.8389], ["B", "2a", 0.3386, 0.4254, 0.8007], ["S", "2a", 0.0586, 0.4209, 0.8367], ["S", "2a", 0.0884, 0.411, 0.4205], ["S", "2a", 0.4872, 0.1786, 0.7814], ["S", "2a", 0.4945, 0.6712, 0.7931]], "relaxed_in": "r²SCAN+rVV10", "starting_structure": "a guess, made by putting other elements into another crystal's structure, and relaxing or resizing it with learned potentials"}, "ground_state": {"method": "r²SCAN+rVV10", "program": "dft", "energy_above_hull_meV_per_atom": 0, "magnetic_order": "none"}, "notes_on_the_results": {"notes": ["ε∞ is 7.19 and ε₀ is 23.6, and 1/ε∞ − 1/ε₀, as a mean over directions, is 0.0867. The longitudinal polar modes that screen most lie between 10 and 39 meV. One mean stands for them only roughly.", "Electrons, at a point near k = (0.13, 0, −0.19): the conductivity mass is 0.52, and α uses ⟨√m⟩² = 0.55. Summed over the polar modes, α is 1.73, and with a mean phonon of 20 meV the length √(ħ/2mω) is 18.5 Å. The polaron is bound by 36.0 meV, and its mass is 0.74.", "Holes, at a point near k = (0.49, 0, −0.24): the conductivity mass is 1.3, and α uses ⟨√m⟩² = 1.5. Summed over the polar modes, α is 2.88, and with a mean phonon of 21 meV the length √(ħ/2mω) is 11.2 Å. The polaron is bound by 61.6 meV, and its mass is 2.6. With the band's anisotropy, the coupling is taken to add to the polaron's mass as α = 3.31 would in a round band. By direction and band, the masses run from about 0.67 to 2.9 or more, so one mass stands for them only roughly."]}, "run_times": {"this_property": ["r²SCAN+rVV10 finite-difference Γ-point phonons with their ground state (14 atoms, 60 k-points): 4.3 min on 16 vCPUs (AMD EPYC).", "r²SCAN DFPT permittivity and Born charges with their ground state (14 atoms, 60 k-points, further k-points of its own for the field's response): 22 s on 16 vCPUs (AMD EPYC).", "r²SCAN+rVV10 single point with band energies, 2 runs (14 atoms, 30 k-points, bands at 196 k-points): 23 to 29 s each on 16 vCPUs (AMD EPYC).", "r²SCAN+rVV10 single point with band energies, 2 runs (14 atoms, 30 k-points, bands at 15 k-points): 14 to 16 s each on 4 vCPUs (AMD EPYC).", "Together these used 91 vCPU-minutes."]}}